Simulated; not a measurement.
{"property": "migration barrier, by several methods", "host": "LaAlO3", "host_structure": "rhombohedral", "defect": "interstitial H", "charge": -1, "unpaired_electrons": 0, "definition": "The highest point of the lowest path that was found on which the guest can travel without end in at least one direction, counted from the defect's lowest form (a form is a relaxed local minimum), at a fixed charge and spin. As for diffusion in equilibrium, the path needn't pass through that form, though a guest that starts there has to get out of it first. The guest may take a host atom's site while that atom stays beside it (within 3.3 Å for the lowest form, unless the path has a lower one, and about 4.7 Å on the way, or 0.3 Å more in the larger cell). It leaves out the energy to form the defect, and any trapping at others. That path is r²SCAN's, for travel within the (0 0 1) plane. A rough first look in r²SCAN tried the charges +1 and −1. This one was taken as the lowest of those over part of the gap. It needn't be the stable one at a given Fermi level.", "in_every_method": "The structures are r²SCAN's, in fixed supercells on the host's r²SCAN lattice, and the other methods' values are at those. A method shares the doubts of those that it builds on. There is no zero-point, thermal or spin–orbit term, and the two functionals have no added dispersion term. The values are for supercells with no spin polarisation, and a state with opposite moments on two parts of the defect can be lower. A charged cell has a uniform background, and no correction, which would nearly cancel in a barrier.", "check_against_measurements": "The only measured barriers of interstitials in oxides were of H, Li and He in TiO₂, SnO₂ and In₂O₃. The methods agreed far better with each other than with those. The search can miss a lower form or path, which no later method would mend, and a measured barrier can include trapping or be along a harder direction.", "methods": [{"method": "r²SCAN", "program": "dft", "how": "Plane-wave PAW DFT, on the host's r²SCAN lattice, with the supercell fixed and all atoms free. Forms were relaxed from many starts and joined by climbing-image elastic bands, in r²SCAN at 420 eV, in 80 sites with one mean-value k-point. The search then went on from its low forms and hops in 270 sites with the Γ point. In all it took 54 relaxations and 53 bands in r²SCAN. r²SCAN's barrier is from single points on the deciding structures, at 520 eV with one mean-value k-point. Those runs were made earlier, and aren't among the times below.", "known_error": "It missed 5 measured barriers in oxides by 0.42 eV on average (at worst 1.16 too low).", "barrier_eV": 1.12}, {"method": "HSE06", "program": "dft", "how": "r²SCAN's value, plus the change from r²SCAN to HSE06 in self-consistent single points, in 80 sites at 520 eV with one mean-value k-point.", "known_error": "It missed 5 measured barriers in oxides by 0.44 eV on average (at worst 1.17 too low).", "barrier_eV": 1.05}, {"method": "RPA+ on r²SCAN's orbitals", "program": "dft", "how": "r²SCAN's value, plus the change from r²SCAN to exact exchange with random-phase correlation and a local short-range correction, evaluated once on r²SCAN's orbitals. That is for the whole cell of 80 sites at 500 eV, without the cores' correlation, at the one k-point (½, ½, 0).", "known_error": "It missed 5 measured barriers in oxides by 0.47 eV on average (at worst 1.16 too low). Another k-point moved its change by up to 0.24 eV in a test with a small gap, and by 0.03 or less in four others.", "barrier_eV": 1.23, "each_run_with_its_scf": ["14.9 minutes on 32 vCPUs, with 19 GiB", "12.2 minutes on 32 vCPUs, with 19 GiB"]}, {"method": "RPA+ on HSE06's orbitals", "program": "dft", "how": "HSE06's value, plus the change from HSE06 to exact exchange with random-phase correlation and a local short-range correction, evaluated once on HSE06's orbitals. That is for the whole cell of 80 sites at 500 eV, without the cores' correlation, at the one k-point (½, ½, 0).", "known_error": "It missed 5 measured barriers in oxides by 0.47 eV on average (at worst 1.16 too low). Other k-points moved its change by up to 0.05 eV in five hops in Si and Ge.", "barrier_eV": 1.17, "each_run_with_its_scf": ["16.1 minutes on 32 vCPUs, with 28 GiB", "16.6 minutes on 32 vCPUs, with 28 GiB"]}, {"method": "CCSD(T) embedded in RPA+", "program": "dft", "how": "The value in RPA+ on HSE06's orbitals, plus the change when coupled cluster with singles, doubles and perturbative triples replaces it for 58 electrons on and around 1 H, 5 O, 1 Al and 2 La, in the same cell and at the same k-point. It keeps about 8 to 11 virtual natural orbitals for each occupied one, with an MP2 correction for more. The rest of the crystal stays in RPA+.", "known_error": "It missed 5 measured barriers in oxides by 0.46 eV on average (at worst 1.13 too low). A larger region or more virtual orbitals moved it by up to 0.03 eV in five simple closed-shell hops.", "barrier_eV": 1.17, "each_run_with_its_scf_and_rpa": ["39.2 minutes on 32 vCPUs, with 40 GiB", "42.0 minutes on 32 vCPUs, with 40 GiB"]}], "warnings_in_those_runs": {"correlation_precision": "With these settings, the correlated method runs partly below double precision."}, "structures": {"about": "r²SCAN's places in the smaller cell, in Å, of the atoms near the change, at the minimum and then at the saddle, where like atoms are paired by nearness. The saddle needn't lie beside the minimum, so the arrows needn't show a single hop, and an atom's periodic image may be nearer to the guest than the place that is shown. A star marks CCSD(T)'s region.", "unit_cell_ang": [[5.368, 0.0, 0.0], [-2.684, 4.649, 0.0], [0.0, 0.0, 13.11]], "supercell_ang": [[5.368, 3.099, 8.74], [-5.368, 3.099, 8.74], [0.0, -6.198, 8.74]], "atoms": ["H* 0.00 0.00 0.00 → 0.57 -1.18 0.44", "O* 1.47 -0.74 1.28 → 1.62 -0.31 1.55", "Al* -0.01 -1.55 2.19 → 0.02 -1.51 2.13", "La* -0.04 -1.58 -1.12 → -0.10 -1.62 -1.26", "La* 0.02 1.58 1.12 → 0.03 1.50 1.10", "O* 1.46 0.97 -1.12 → 1.36 0.87 -1.01", "O* -1.48 -0.95 1.12 → -1.48 -0.87 1.15", "O* -1.48 0.75 -1.27 → -1.34 0.65 -1.14", "O* 0.17 -3.11 1.11 → 0.13 -3.18 1.16", "O 2.51 -1.53 -1.09 → 2.52 -1.56 -1.01", "Al 2.68 0.01 0.00 → 2.70 0.04 0.05", "Al -0.01 1.56 -2.19 → -0.01 1.54 -2.16", "Al -2.70 0.00 0.00 → -2.69 0.00 0.01", "La 2.67 -3.07 1.09 → 2.64 -3.04 1.08", "O -2.53 1.54 1.10 → -2.51 1.58 1.07", "O 1.31 -2.23 3.38 → 1.33 -2.26 3.32", "O -0.19 0.00 3.29 → -0.24 -0.02 3.34", "O 0.17 0.01 -3.28 → 0.15 0.01 -3.29"]}, "run_times": ["r²SCAN single point, in the DFT code, 2 runs (81 atoms): 7 to 9 s each on 16 vCPUs (AMD EPYC).", "HSE06 single point, in the DFT code, 2 runs (81 atoms): 40 to 43 s each on 16 vCPUs (AMD EPYC).", "RPA+ single point on r²SCAN's orbitals, in the DFT code, 2 runs (81 atoms): 736 to 895 s each on 32 vCPUs (AMD EPYC).", "RPA+ single point on HSE06's orbitals, in the DFT code, 2 runs (81 atoms): 965 to 996 s each on 32 vCPUs (AMD EPYC).", "CCSD(T) within RPA+ single point on HSE06's orbitals, in the DFT code, 2 runs (81 atoms): 2,355 to 2,522 s each on 32 vCPUs (AMD EPYC)."]}